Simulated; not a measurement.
{"series": "O K edges: added H atoms in amorphous In–Ga–Zn oxides in which Zn is 1/4 of the cations", "what_changes": "how much of the rest is Ga, in place of In, and the rate of cooling where the members' names differ in it", "about": "These values are gathered from the members' own records, and the series may have further members that aren't given here. A pair of members is compared in the methods that have both. The methods disagree on it if two put it in opposite orders, each by more than any stated margin, and it's otherwise too close to tell if one is within that margin. Signs are counted likewise. A percentage is null where the mean size is within the margin. Agreement between methods doesn't show that they're right.", "quantities": [{"quantity": "the mean over a film of the change from the perfect film in the edge of a hydroxyl's O at charge +1, in eV", "methods_and_checks": ["Plane-wave PAW DFT in VASP 6.6.1, with the potentials In_d, Ga_d_GW, Zn, O and H, at 450 eV, in a periodic amorphous cell of about 72 metal atoms, made self-consistent at the one k-point (¼, ¼, ¼). Each run begins with a rough one in PBEsol, which in a charged cell gives a BRMIX warning, as it starts from neutral atoms. Every run is a single point at a structure that r²SCAN relaxed in our DFT code, in a cell that a learned potential had quenched. A defect's structure is a minimum from a search about one site. It needn't be the lowest there, nor its charge the stable one. The cell has one defect for about 100 O, and a uniform background cancels any charge. Its O are matched to the perfect film's by the least movement, which also names any vacant site, and a distance from the defect is from the nearest of that site and its H. The O K edge is the absorption of X-rays by one O's 1s electron, in the dipole approximation, as the mean of three polarisations. The cell is made self-consistent, without spin, with a whole 1s electron or half of one taken from that O and from the cell, in the meta-GGA r²SCAN or LAK. With that density held, the empty levels are found at four special k-points. A line's energy is its level, plus the cost in total energy of the whole hole in the same functional, plus one constant for each method, which puts crystalline ZnO's highest peak at 537.6 eV, the median of seven published spectra, which span 1.1 eV. Lines are Gaussians, 1 eV wide at half height, and there are no vibrations or excitations of a second electron. Everything is for 528 to 548 eV. The edge is where the cross-section first reaches 0.25 Mb, the mean energy is weighted by it, and a peak is a maximum that stands out by 3% of the highest. An initial-state shift is the depth of r²SCAN's 1s level with no hole, less the mean in the perfect cell. For that, the levels of the half of the atoms that lie furthest from the defect are aligned with the perfect cell's. The O is the hydroxyl's, or at a vacancy the one within 4 Å whose level the vacancy changes most, up or down. It's compared with the O at the same site of the perfect film. A film's spectrum would be the mean over all its O. The initial-state shifts aren't corrected for the charged defect's periodic images or background. In, Ga and Zn count as bonded to O within 2.65, 2.35 and 2.5 Å, and to H within 2.45, 2.2 and 2.25, and H to O within 1.3. At three sites in r²SCAN with a whole hole, a 3×3×3 mesh in place of the four k-points changed the cross-section by 1% on average, and moved the edge and peaks by at most 0.1 eV, though a faint peak can come or go. No larger cell was tried, and no second code has repeated a spectrum. Six measured peaks of crystalline β-Ga₂O₃, In₂O₃ and Mg(OH)₂ were compared with our nearest ones. On the scale that we had fixed beforehand, from the highest peaks of ZnO and MgO, r²SCAN's with a whole hole were 1.0 eV off on average, or 30% of the peaks' spacing, which misses our bar of 15%. That matched different peaks of MgO, so after seeing the spectra we set the scale here on ZnO alone. On it the miss is 0.5 eV (15%) with a whole hole in either functional, which is no fresh test. Half a hole does as well on the oxides, but gives no separate first peak in the hydroxide. The heights weren't checked, and we found no measured spectrum of a film like these or of a defect. Sites with no such form, which can be most of them, give no value. Two sites that lead to one form count once, and a quantity is over those that have it in all its methods. The methods share their atoms, so they can agree on a difference that is only the sample's scatter."], "members": [{"member": "In:Ga:Zn = 2:1:1, cooled at 10 K/ps", "note": "Over 33 values, with a standard error of about 0.06. In 7, the form leaves a lasting rearrangement of the film. In 1, the form relaxes to another structure in HSE06. In 4, the form lies over another that a wider search found at its site.", "r²SCAN, whole hole": 1.87, "r²SCAN, half a hole": 2.05, "LAK, whole hole": 1.94}, {"member": "In:Ga:Zn = 1:2:1, cooled at 10 K/ps", "note": "Over 32 values, with a standard error of about 0.07. In 2, the form lies over another that a wider search found at its site. In 7, the form leaves a lasting rearrangement of the film.", "r²SCAN, whole hole": 1.77, "r²SCAN, half a hole": 2.01, "LAK, whole hole": 1.81}], "agreement": {"margin": 0.1, "all methods": {"on_each_member's_sign": {"agree": 2, "disagree": 0}, "on_each_pair's_order": {"agree": 0, "disagree": 0, "too_close_to_tell": 1}}, "r²SCAN, half a hole against r²SCAN, whole hole": {"on_each_member's_sign": {"agree": 2, "disagree": 0}, "on_each_pair's_order": {"agree": 0, "disagree": 0, "too_close_to_tell": 1}, "mean_difference": 0.21, "mean_absolute_difference_as_percent_of_the_mean_size": 11.5, "mean_absolute_difference_in_changes_between_members_as_percent_of_their_mean_size": 60.0}, "LAK, whole hole against r²SCAN, whole hole": {"on_each_member's_sign": {"agree": 2, "disagree": 0}, "on_each_pair's_order": {"agree": 0, "disagree": 0, "too_close_to_tell": 1}, "mean_difference": 0.055, "mean_absolute_difference_as_percent_of_the_mean_size": 3.0, "mean_absolute_difference_in_changes_between_members_as_percent_of_their_mean_size": 30.0}}}, {"quantity": "the mean over a film of the change from the perfect film in the mean energy of a hydroxyl's O at charge +1, in eV", "methods_and_checks": ["Plane-wave PAW DFT in VASP 6.6.1, with the potentials In_d, Ga_d_GW, Zn, O and H, at 450 eV, in a periodic amorphous cell of about 72 metal atoms, made self-consistent at the one k-point (¼, ¼, ¼). Each run begins with a rough one in PBEsol, which in a charged cell gives a BRMIX warning, as it starts from neutral atoms. Every run is a single point at a structure that r²SCAN relaxed in our DFT code, in a cell that a learned potential had quenched. A defect's structure is a minimum from a search about one site. It needn't be the lowest there, nor its charge the stable one. The cell has one defect for about 100 O, and a uniform background cancels any charge. Its O are matched to the perfect film's by the least movement, which also names any vacant site, and a distance from the defect is from the nearest of that site and its H. The O K edge is the absorption of X-rays by one O's 1s electron, in the dipole approximation, as the mean of three polarisations. The cell is made self-consistent, without spin, with a whole 1s electron or half of one taken from that O and from the cell, in the meta-GGA r²SCAN or LAK. With that density held, the empty levels are found at four special k-points. A line's energy is its level, plus the cost in total energy of the whole hole in the same functional, plus one constant for each method, which puts crystalline ZnO's highest peak at 537.6 eV, the median of seven published spectra, which span 1.1 eV. Lines are Gaussians, 1 eV wide at half height, and there are no vibrations or excitations of a second electron. Everything is for 528 to 548 eV. The edge is where the cross-section first reaches 0.25 Mb, the mean energy is weighted by it, and a peak is a maximum that stands out by 3% of the highest. An initial-state shift is the depth of r²SCAN's 1s level with no hole, less the mean in the perfect cell. For that, the levels of the half of the atoms that lie furthest from the defect are aligned with the perfect cell's. The O is the hydroxyl's, or at a vacancy the one within 4 Å whose level the vacancy changes most, up or down. It's compared with the O at the same site of the perfect film. A film's spectrum would be the mean over all its O. The initial-state shifts aren't corrected for the charged defect's periodic images or background. In, Ga and Zn count as bonded to O within 2.65, 2.35 and 2.5 Å, and to H within 2.45, 2.2 and 2.25, and H to O within 1.3. At three sites in r²SCAN with a whole hole, a 3×3×3 mesh in place of the four k-points changed the cross-section by 1% on average, and moved the edge and peaks by at most 0.1 eV, though a faint peak can come or go. No larger cell was tried, and no second code has repeated a spectrum. Six measured peaks of crystalline β-Ga₂O₃, In₂O₃ and Mg(OH)₂ were compared with our nearest ones. On the scale that we had fixed beforehand, from the highest peaks of ZnO and MgO, r²SCAN's with a whole hole were 1.0 eV off on average, or 30% of the peaks' spacing, which misses our bar of 15%. That matched different peaks of MgO, so after seeing the spectra we set the scale here on ZnO alone. On it the miss is 0.5 eV (15%) with a whole hole in either functional, which is no fresh test. Half a hole does as well on the oxides, but gives no separate first peak in the hydroxide. The heights weren't checked, and we found no measured spectrum of a film like these or of a defect. Sites with no such form, which can be most of them, give no value. Two sites that lead to one form count once, and a quantity is over those that have it in all its methods. The methods share their atoms, so they can agree on a difference that is only the sample's scatter."], "members": [{"member": "In:Ga:Zn = 2:1:1, cooled at 10 K/ps", "note": "Over 33 values, with a standard error of about 0.03. In 7, the form leaves a lasting rearrangement of the film. In 1, the form relaxes to another structure in HSE06. In 4, the form lies over another that a wider search found at its site.", "r²SCAN, whole hole": 0.97, "r²SCAN, half a hole": 1.42, "LAK, whole hole": 0.99}, {"member": "In:Ga:Zn = 1:2:1, cooled at 10 K/ps", "note": "Over 32 values, with a standard error of about 0.04. In 2, the form lies over another that a wider search found at its site. In 7, the form leaves a lasting rearrangement of the film.", "r²SCAN, whole hole": 0.89, "r²SCAN, half a hole": 1.32, "LAK, whole hole": 0.91}], "agreement": {"margin": 0.06, "all methods": {"on_each_member's_sign": {"agree": 2, "disagree": 0}, "on_each_pair's_order": {"agree": 1, "disagree": 0}}, "r²SCAN, half a hole against r²SCAN, whole hole": {"on_each_member's_sign": {"agree": 2, "disagree": 0}, "on_each_pair's_order": {"agree": 1, "disagree": 0}, "mean_difference": 0.44, "mean_absolute_difference_as_percent_of_the_mean_size": 47.3, "mean_absolute_difference_in_changes_between_members_as_percent_of_their_mean_size": 25.0}, "LAK, whole hole against r²SCAN, whole hole": {"on_each_member's_sign": {"agree": 2, "disagree": 0}, "on_each_pair's_order": {"agree": 1, "disagree": 0}, "mean_difference": 0.02, "mean_absolute_difference_as_percent_of_the_mean_size": 2.2, "mean_absolute_difference_in_changes_between_members_as_percent_of_their_mean_size": 0.0}}}, {"quantity": "the mean over a film of the edge of a hydroxyl's O at charge +1, in eV", "methods_and_checks": ["Plane-wave PAW DFT in VASP 6.6.1, with the potentials In_d, Ga_d_GW, Zn, O and H, at 450 eV, in a periodic amorphous cell of about 72 metal atoms, made self-consistent at the one k-point (¼, ¼, ¼). Each run begins with a rough one in PBEsol, which in a charged cell gives a BRMIX warning, as it starts from neutral atoms. Every run is a single point at a structure that r²SCAN relaxed in our DFT code, in a cell that a learned potential had quenched. A defect's structure is a minimum from a search about one site. It needn't be the lowest there, nor its charge the stable one. The cell has one defect for about 100 O, and a uniform background cancels any charge. Its O are matched to the perfect film's by the least movement, which also names any vacant site, and a distance from the defect is from the nearest of that site and its H. The O K edge is the absorption of X-rays by one O's 1s electron, in the dipole approximation, as the mean of three polarisations. The cell is made self-consistent, without spin, with a whole 1s electron or half of one taken from that O and from the cell, in the meta-GGA r²SCAN or LAK. With that density held, the empty levels are found at four special k-points. A line's energy is its level, plus the cost in total energy of the whole hole in the same functional, plus one constant for each method, which puts crystalline ZnO's highest peak at 537.6 eV, the median of seven published spectra, which span 1.1 eV. Lines are Gaussians, 1 eV wide at half height, and there are no vibrations or excitations of a second electron. Everything is for 528 to 548 eV. The edge is where the cross-section first reaches 0.25 Mb, the mean energy is weighted by it, and a peak is a maximum that stands out by 3% of the highest. An initial-state shift is the depth of r²SCAN's 1s level with no hole, less the mean in the perfect cell. For that, the levels of the half of the atoms that lie furthest from the defect are aligned with the perfect cell's. The O is the hydroxyl's, or at a vacancy the one within 4 Å whose level the vacancy changes most, up or down. It's compared with the O at the same site of the perfect film. A film's spectrum would be the mean over all its O. The initial-state shifts aren't corrected for the charged defect's periodic images or background. In, Ga and Zn count as bonded to O within 2.65, 2.35 and 2.5 Å, and to H within 2.45, 2.2 and 2.25, and H to O within 1.3. At three sites in r²SCAN with a whole hole, a 3×3×3 mesh in place of the four k-points changed the cross-section by 1% on average, and moved the edge and peaks by at most 0.1 eV, though a faint peak can come or go. No larger cell was tried, and no second code has repeated a spectrum. Six measured peaks of crystalline β-Ga₂O₃, In₂O₃ and Mg(OH)₂ were compared with our nearest ones. On the scale that we had fixed beforehand, from the highest peaks of ZnO and MgO, r²SCAN's with a whole hole were 1.0 eV off on average, or 30% of the peaks' spacing, which misses our bar of 15%. That matched different peaks of MgO, so after seeing the spectra we set the scale here on ZnO alone. On it the miss is 0.5 eV (15%) with a whole hole in either functional, which is no fresh test. Half a hole does as well on the oxides, but gives no separate first peak in the hydroxide. The heights weren't checked, and we found no measured spectrum of a film like these or of a defect. Sites with no such form, which can be most of them, give no value. Two sites that lead to one form count once, and a quantity is over those that have it in all its methods. The methods share their atoms, so they can agree on a difference that is only the sample's scatter."], "members": [{"member": "In:Ga:Zn = 2:1:1, cooled at 10 K/ps", "note": "Over 33 values, with a standard error of about 0.08. In 7, the form leaves a lasting rearrangement of the film. In 1, the form relaxes to another structure in HSE06. In 4, the form lies over another that a wider search found at its site.", "r²SCAN, whole hole": 533.49, "r²SCAN, half a hole": 533.58, "LAK, whole hole": 533.51}, {"member": "In:Ga:Zn = 1:2:1, cooled at 10 K/ps", "note": "Over 32 values, with a standard error of about 0.08. In 2, the form lies over another that a wider search found at its site. In 7, the form leaves a lasting rearrangement of the film.", "r²SCAN, whole hole": 533.78, "r²SCAN, half a hole": 534.03, "LAK, whole hole": 533.77}], "agreement": {"margin": 0.12, "all methods": {"on_each_member's_sign": {"agree": 2, "disagree": 0}, "on_each_pair's_order": {"agree": 1, "disagree": 0}}, "r²SCAN, half a hole against r²SCAN, whole hole": {"on_each_member's_sign": {"agree": 2, "disagree": 0}, "on_each_pair's_order": {"agree": 1, "disagree": 0}, "mean_difference": 0.17, "mean_absolute_difference_as_percent_of_the_mean_size": 0.0, "mean_absolute_difference_in_changes_between_members_as_percent_of_their_mean_size": 55.2}, "LAK, whole hole against r²SCAN, whole hole": {"on_each_member's_sign": {"agree": 2, "disagree": 0}, "on_each_pair's_order": {"agree": 1, "disagree": 0}, "mean_difference": 0.005, "mean_absolute_difference_as_percent_of_the_mean_size": 0.0, "mean_absolute_difference_in_changes_between_members_as_percent_of_their_mean_size": 10.3}}}, {"quantity": "the mean over a film of the mean energy of a hydroxyl's O at charge +1, in eV", "methods_and_checks": ["Plane-wave PAW DFT in VASP 6.6.1, with the potentials In_d, Ga_d_GW, Zn, O and H, at 450 eV, in a periodic amorphous cell of about 72 metal atoms, made self-consistent at the one k-point (¼, ¼, ¼). Each run begins with a rough one in PBEsol, which in a charged cell gives a BRMIX warning, as it starts from neutral atoms. Every run is a single point at a structure that r²SCAN relaxed in our DFT code, in a cell that a learned potential had quenched. A defect's structure is a minimum from a search about one site. It needn't be the lowest there, nor its charge the stable one. The cell has one defect for about 100 O, and a uniform background cancels any charge. Its O are matched to the perfect film's by the least movement, which also names any vacant site, and a distance from the defect is from the nearest of that site and its H. The O K edge is the absorption of X-rays by one O's 1s electron, in the dipole approximation, as the mean of three polarisations. The cell is made self-consistent, without spin, with a whole 1s electron or half of one taken from that O and from the cell, in the meta-GGA r²SCAN or LAK. With that density held, the empty levels are found at four special k-points. A line's energy is its level, plus the cost in total energy of the whole hole in the same functional, plus one constant for each method, which puts crystalline ZnO's highest peak at 537.6 eV, the median of seven published spectra, which span 1.1 eV. Lines are Gaussians, 1 eV wide at half height, and there are no vibrations or excitations of a second electron. Everything is for 528 to 548 eV. The edge is where the cross-section first reaches 0.25 Mb, the mean energy is weighted by it, and a peak is a maximum that stands out by 3% of the highest. An initial-state shift is the depth of r²SCAN's 1s level with no hole, less the mean in the perfect cell. For that, the levels of the half of the atoms that lie furthest from the defect are aligned with the perfect cell's. The O is the hydroxyl's, or at a vacancy the one within 4 Å whose level the vacancy changes most, up or down. It's compared with the O at the same site of the perfect film. A film's spectrum would be the mean over all its O. The initial-state shifts aren't corrected for the charged defect's periodic images or background. In, Ga and Zn count as bonded to O within 2.65, 2.35 and 2.5 Å, and to H within 2.45, 2.2 and 2.25, and H to O within 1.3. At three sites in r²SCAN with a whole hole, a 3×3×3 mesh in place of the four k-points changed the cross-section by 1% on average, and moved the edge and peaks by at most 0.1 eV, though a faint peak can come or go. No larger cell was tried, and no second code has repeated a spectrum. Six measured peaks of crystalline β-Ga₂O₃, In₂O₃ and Mg(OH)₂ were compared with our nearest ones. On the scale that we had fixed beforehand, from the highest peaks of ZnO and MgO, r²SCAN's with a whole hole were 1.0 eV off on average, or 30% of the peaks' spacing, which misses our bar of 15%. That matched different peaks of MgO, so after seeing the spectra we set the scale here on ZnO alone. On it the miss is 0.5 eV (15%) with a whole hole in either functional, which is no fresh test. Half a hole does as well on the oxides, but gives no separate first peak in the hydroxide. The heights weren't checked, and we found no measured spectrum of a film like these or of a defect. Sites with no such form, which can be most of them, give no value. Two sites that lead to one form count once, and a quantity is over those that have it in all its methods. The methods share their atoms, so they can agree on a difference that is only the sample's scatter."], "members": [{"member": "In:Ga:Zn = 2:1:1, cooled at 10 K/ps", "note": "Over 33 values, with a standard error of about 0.06. In 7, the form leaves a lasting rearrangement of the film. In 1, the form relaxes to another structure in HSE06. In 4, the form lies over another that a wider search found at its site.", "r²SCAN, whole hole": 539.36, "r²SCAN, half a hole": 540.03, "LAK, whole hole": 539.35}, {"member": "In:Ga:Zn = 1:2:1, cooled at 10 K/ps", "note": "Over 32 values, with a standard error of about 0.05. In 2, the form lies over another that a wider search found at its site. In 7, the form leaves a lasting rearrangement of the film.", "r²SCAN, whole hole": 539.46, "r²SCAN, half a hole": 540.23, "LAK, whole hole": 539.44}], "agreement": {"margin": 0.08, "all methods": {"on_each_member's_sign": {"agree": 2, "disagree": 0}, "on_each_pair's_order": {"agree": 1, "disagree": 0}}, "r²SCAN, half a hole against r²SCAN, whole hole": {"on_each_member's_sign": {"agree": 2, "disagree": 0}, "on_each_pair's_order": {"agree": 1, "disagree": 0}, "mean_difference": 0.72, "mean_absolute_difference_as_percent_of_the_mean_size": 0.1, "mean_absolute_difference_in_changes_between_members_as_percent_of_their_mean_size": 100.0}, "LAK, whole hole against r²SCAN, whole hole": {"on_each_member's_sign": {"agree": 2, "disagree": 0}, "on_each_pair's_order": {"agree": 1, "disagree": 0}, "mean_difference": -0.015, "mean_absolute_difference_as_percent_of_the_mean_size": 0.0, "mean_absolute_difference_in_changes_between_members_as_percent_of_their_mean_size": 10.0}}}]}